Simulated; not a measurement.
{"formula": "Rb3BiPa2O9", "space_group": "P-3m1", "property": "spin–orbit splittings at the band edges", "method": {"name": "r²SCAN with spin–orbit coupling", "program": "dft", "known_error": "In our tests on 11 semiconductors with no atom heavier than tellurium, r²SCAN's split-off energies were typically 5% under the measured ones (in Carrier and Wei, arXiv:cond-mat/0403409), while its gaps are usually too narrow, and its spin splittings have had only one test against measurement (Sakano et al., arXiv:1205.3005)."}, "notes": ["The bands, and so the gap, were made self-consistent with spin–orbit coupling, with no atom moved.", "The crystal has an inversion, which with time reversal keeps every level twofold, so no band's spins are split.", "The remaining notes are on the crystal's structure and ground state.", "Few compounds of Pa have been made, so a missing competing phase is likelier than usual.", "Where empty 5f levels set the gap, that in r²SCAN can be far narrower than a hybrid functional's, and we haven't tested it against measurement.", "With spin–orbit coupling a gap in r²SCAN is usually too narrow, so it needn't be nearer the real one than the gap without."], "structure": {"cell": {"a": 6.114, "c": 7.492}, "sites": [["Rb", "1a", 0, 0, 0], ["Rb", "2d", "1/3", "2/3", 0.3355], ["Bi", "1b", 0, 0, 0.5], ["Pa", "2d", "1/3", "2/3", 0.8283], ["O", "3e", 0.5, 0, 0], ["O", "6i", 0.1643, 0.8357, 0.6641]], "relaxed_in": "r²SCAN", "starting_structure": "a calculated one from the Alexandria database"}, "values": {"r²SCAN_gap_without_the_coupling_eV": 2.19, "r²SCAN_gap_with_the_coupling_eV": 1.84, "valence_top_at": "A", "conduction_bottom_at": "K", "valence_spin_splitting_meV": 0, "valence_spin_splitting_coefficient_α_eV_Å": 0, "conduction_spin_splitting_meV": 0, "conduction_spin_splitting_coefficient_α_eV_Å": 0}, "ground_state": {"method": "r²SCAN", "program": "dft", "energy_above_hull_meV_per_atom": 0, "magnetic_order": "none"}, "notes_on_the_results": {"notes": ["Without the coupling, neither edge is a threefold level that lies clear of the other bands, so no split-off energy is given."]}, "run_times": {"this_property": ["r²SCAN+SOC single point with band energies (15 atoms, 36 k-points, with a search for the band edges over many further k-points): 13 s on 16 vCPUs (Intel Xeon)."]}}